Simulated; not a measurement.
{"formula": "K3Cd2Cl7", "space_group": "I4/mmm", "property": "effective masses", "method": {"name": "r²SCAN+rVV10 without spin–orbit coupling or phonons, as the bare bands' conductivity masses, averaged over each edge's carriers at 300 K", "program": "The DFT code and BoltzTraP2 26.3.1", "known_error": "In our tests against HSE06 with spin–orbit coupling, r²SCAN's mean masses were 8% off for the electrons of 12 semiconductors and 13% off for the holes of nine, which were mostly too light."}, "notes": ["A carrier's mass is the harmonic mean over directions.", "The distance to the next band is the least at one k-point, among the states within 0.1 eV of the edge.", "Coordinates of k are in the reciprocal axes of the conventional cell.", "The remaining notes are on the crystal's structure and ground state.", "The gap of a halide in r²SCAN+rVV10 is typically 25 to 35% too narrow, by our tests."], "values": {"electron_mass_mₑ": 0.49, "electron_masses_by_direction_mₑ": {"in the ab plane": 0.36, "along c": 1.9}, "electron_density_of_states_mass_mₑ": 0.56, "effective_density_of_conduction_states_at_300_K_per_cm3": 1.1e+19, "conduction_bottom_at": "Γ", "distance_to_the_next_conduction_band_eV": 1.19, "hole_mass_mₑ": 2.1, "hole_masses_by_direction_mₑ": {"in the ab plane": 1.4, "along c": 21}, "hole_density_of_states_mass_mₑ": 11, "effective_density_of_valence_states_at_300_K_per_cm3": 9.1e+20, "valence_top_at": "zone-boundary point k = (0.5, 0, 0.5)", "distance_to_the_next_valence_band_eV": 0.04}, "structure": {"cell": {"a": 5.159, "c": 25.542}, "sites": [["K", "2a", 0, 0, 0], ["K", "4e", 0, 0, 0.1789], ["Cd", "4e", 0, 0, 0.3973], ["Cl", "2b", 0, 0, 0.5], ["Cl", "4e", 0, 0, 0.2979], ["Cl", "8g", 0, 0.5, 0.0966]], "relaxed_in": "r²SCAN+rVV10", "starting_structure": "a calculated one from the Alexandria database"}, "ground_state": {"method": "r²SCAN+rVV10", "program": "dft", "energy_above_hull_meV_per_atom": 49, "magnetic_order": "none"}, "run_times": {"this_property": ["r²SCAN+rVV10 single point with band energies, 2 runs (12 atoms, 25 k-points): 8 s (bands at 1 k-point) and 13 s (bands at 22 k-points) on 4 vCPUs (Intel Xeon).", "r²SCAN+rVV10 single point with band energies, 5 runs (12 atoms, 25 k-points): from 19 s (bands at 131 k-points) to 37 s (bands at 320 k-points) on 16 vCPUs (Intel Xeon), summing to 2.1 min.", "BoltzTraP2, band interpolation and Boltzmann transport (12 atoms, 7 bands, 461 irreducible k-points): 6 s on 4 vCPUs (AMD EPYC).", "Together these used 36 vCPU-minutes."]}}